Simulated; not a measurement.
{"formula": "KLi4NbO5", "space_group": "P-1", "property": "point defect", "of": {"defect": "F on O's site", "site": ["O", "2i", 0.474, 0.1649, 0.7785]}, "method": {"name": "r²SCAN supercell at one k-point, searched from several starting structures in PBEsol, corrected for its size, and set against HSE06's band edges", "program": "VASP 6.6.1, with our DFT code for the band edges and the permittivity, our DFT code for the search for higher spins, and pydefect 0.10.1 for the correction"}, "notes": ["Only the nearest neighbours are listed, so longer bonds may be left out. In such a compound of Nb, HSE06's gap may be too wide as well as too narrow, and the levels' depths err with it. The edges' error also passes into the formation energies of charged states, and of those with a shallow or localised carrier.", "The remaining notes are on the crystal's structure and ground state.", "In a wide-gap oxide of Ti, V, Nb, Ta, Mo or W, the gap in r²SCAN is typically 0 to 15% below the measured edge of absorption, by our tests."], "caution": "Some of these results are doubtful; see the notes after them.", "values": {"host_band_gap_eV": 5.59, "stable_charges": [1, 0], "further_charges_may_be_stable": true, "transition_levels": [{"charges": "+1/0", "above_valence_band_eV": 4.32, "below_conduction_band_eV": 1.27}], "formation_energy_with_fermi_level_at_valence_band_top_eV": {"+1": -2.81, "0": 1.51}, "formation_energy_with_fermi_level_in_mid_gap_eV": -0.01, "growth_for_these_energies": {"favours_the_defect": "most", "chemical_potentials_from_elements_at_0_K_eV": {"F": -5.71, "O": -4.67}, "in_equilibrium_with": ["solid Li₈Nb₂O₉ from the Materials Project", "solid KLi₆NbO₆ from OQMD", "solid KF from the Materials Project", "solid LiNbO₂ from the Materials Project"]}, "unpaired_electrons": {"+1": 0, "0": 1}, "capture_of_a_carrier": {"charge_before": 0, "captures": "hole", "zero_phonon_line_eV": 4.32, "relaxation_energy_eV": 1.07, "mean_phonon_energy_meV": 81, "huang_rhys_factor": 13.2, "classical_barrier_to_nonradiative_capture_eV": 2.47, "emission_peak_if_radiative_eV": 3.25, "emission_width_at_300_K_eV": 0.72}}, "structure": {"cell": {"a": 5.774, "b": 5.886, "c": 8.212, "alpha": 88.22, "beta": 79.08, "gamma": 60.74}, "sites": [["K", "2i", 0.1139, 0.237, 0.0829], ["Li", "2i", 0.0952, 0.6107, 0.4159], ["Li", "2i", 0.1603, -0.0018, 0.3788], ["Li", "2i", 0.3859, 0.6637, 0.1142], ["Li", "2i", 0.4079, 0.3956, 0.602], ["Nb", "2i", 0.3558, 0.9396, 0.6988], ["O", "2i", 0.0221, 0.8158, 0.2257], ["O", "2i", 0.2408, 0.7562, 0.553], ["O", "2i", 0.2799, 0.2351, 0.4659], ["O", "2i", 0.424, 0.7125, 0.869], ["O", "2i", 0.474, 0.1649, 0.7785]], "relaxed_in": "r²SCAN", "starting_structure": "a calculated one from the Materials Project"}, "ground_state": {"method": "r²SCAN", "program": "our DFT code", "energy_above_hull_meV_per_atom": 0, "magnetic_order": "none"}, "notes_on_the_results": {"notes": ["Charges from +1 to −1 were calculated, in a supercell of 88 atoms whose images lie 10.3 Å apart. There, at one mean-value k-point, away from Γ, VASP relaxed twelve defect structures with PBEsol, and then, with r²SCAN, the best at each charge that the defect held. A relaxation stops, often at its first step in the second functional, once it is predicted to gain under 4 meV more in the first or 8 meV in the second, and that gain is counted. One that runs out of steps may have up to 50 meV left. The size correction (after Kumagai and Oba) uses a static permittivity of 9.7 to 13.5 by axis. Of three sites it is on the one that is lowest at a charge of +1, by 0.09 and 0.21 eV in PBEsol. Its other charges were started only there, and on another site its levels may differ. Of the five sites that O has, only three were calculated.", "Aligned by the mean electrostatic potential, HSE06's valence-band top lies 0.75 eV below r²SCAN's, and its conduction-band bottom 0.38 eV above r²SCAN's, whose gap is 4.46 eV with the supercell's settings. Unless it is said below, a deep level stays put while those edges move, so its depth changes by that edge's shift.", "At a charge of +1, it has 3 Li at 1.88 to 2.10 Å and 1 Nb at 2.24 Å, where O had 3 Li at 1.89 to 2.03 Å and 1 Nb at 1.94 Å. At a charge of 0, with one unpaired electron and 81% of the atoms' spin on one Nb, it has 3 Li at 1.82 to 2.08 Å and 1 Nb at 2.26 Å, where O had 3 Li at 1.89 to 2.03 Å and 1 Nb at 1.94 Å.", "Where a closed shell's last filled and first empty orbitals lay close in energy and were at least partly localised, our DFT code relaxed it in r²SCAN both without spin and as a triplet. For the charge of −1, where they lay 0.09 eV apart, the triplet was then relaxed in VASP too, and there it lies 0.69 eV lower than the closed shell once the spread carriers have moved with the band edges (0.31 eV lower before), and so takes its place. No state with opposed spins and no net moment was sought.", "At a charge of 0 the defect can capture a hole from the valence-band top, which frees 4.32 eV. The atoms then move, by 1.8 amu^½ Å in mass-weighted distance, and give 1.07 eV to phonons, so the emission peaks at 3.25 eV. Of that relaxation, 0.39 eV is the correction for the cell's size, mostly for the ions' polarisation beyond it. The motion and its forces are only those within the cell. By the forces that set off that motion, the phonons' mean energy is 81 meV, and so the Huang–Rhys factor is 13. That makes the band 0.69 eV wide at half its height in the cold, and 0.72 eV at 300 K. The two states' parabolas cross 2.5 eV up, which is the classical barrier to capture without light. Any error in HSE06's gap passes into these energies. Stiff modes rule the phonons' mean energy, so the Huang–Rhys factor is a lower bound. The hole is taken from its band's edge, though by this method it first traps itself in this crystal, by 0.76 eV, which would lower the zero-phonon line by as much. In our tests in GaN, this method's emission peaks were 0.15 to 0.9 eV too low.", "At a charge of −1 the extra electrons spread widely from each of the search's usual starting structures that settled in PBEsol, whose conduction band lies too low. So four distorted starting structures were relaxed again at a k-point where that band lies 0.07 eV higher. None gave a settled structure with those electrons localised in the gap. The triplet at that charge comes from a separate test. A DX centre isn't ruled out.", "These further numbers aren't settled. A state at a charge of −1 isn't counted, since a carrier is too loosely held for this method to be trusted on its energy. If it is counted, then by r²SCAN's own states, at +1, 0 and −1, (0/−1) lies 0.04 eV below the conduction-band bottom. A carrier in a wide orbital is counted from its band edge there, and moves with it from r²SCAN to HSE06. The energy of so spread an electron depends on the cell. At its one k-point, the perfect crystal's lowest empty level lies 0.00 eV above the conduction-band bottom.", "F₂ and O₂ are taken as no richer than at 1000 K and 1 bar, and all else is at 0 K. With the Fermi level less than 2.81 eV above the valence-band top its energy is below zero, so it would form until it had pushed the Fermi level back."], "on_the_method": {"known_error": "Twenty donors' levels were 0.15 eV from measured ones on average, but the seven deeper than 0.1 eV were 0.4 off and the worst 1.4; formation energies were 0.5 eV off for Schottky and Frenkel pairs, nearly all in halides, and a like calculation of neutral oxygen vacancies was 0.8 eV off."}}, "run_times": {"this_property": ["Our DFT code, r²SCAN single point (22 atoms, 48 k-points): 10 s on 4 vCPUs (AMD EPYC).", "Our DFT code, HSE06 single point with band energies (22 atoms, 24 k-points, bands at 5 k-points): 2.1 min on 16 vCPUs (AMD EPYC).", "Our DFT code, r²SCAN single point with band energies (22 atoms, 75 k-points, bands at 4 k-points): 7 s on 16 vCPUs (AMD EPYC).", "Our DFT code, r²SCAN DFPT Γ-point phonons, permittivity and Born charges with their ground state (22 atoms, 48 k-points, further k-points of its own for the field's response): 42 s on 16 vCPUs (AMD EPYC).", "pydefect, finite-size charge corrections, 16 runs: 2 to 4 s each on 4 vCPUs (AMD EPYC), summing to 43 s.", "Our DFT code, r²SCAN relaxation of a supercell's atoms, to compare its spins, 2 runs (88 atoms, 1 k-point): 99 s (4 steps) and 7.6 min (spin-polarised, 6 steps) on 4 vCPUs (Intel Xeon).", "Its runs, timed or not, include those on the perfect crystal, and any on an element, but not those behind its hull of competing phases."]}}